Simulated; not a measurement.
{"formula": "C11H11ClN2O", "space_group": "P2_1", "property": "effective masses", "method": {"name": "r²SCAN+rVV10 without spin–orbit coupling or phonons, as the bare bands' conductivity masses, averaged over each edge's carriers at 300 K", "program": "The DFT code and BoltzTraP2 26.3.1"}, "notes": ["A carrier's mass is the harmonic mean over directions.", "The distance to the next band is the least at one k-point, among the states within 0.1 eV of the edge.", "A density-of-states mass gives the effective density of states at 300 K, and can lie under the conductivity mass where a band isn't parabolic.", "Values are capped at 50 mₑ. A heavier mass is only rough, and the interpolation's noise can make it far too light.", "Coordinates of k are in the reciprocal axes of the conventional cell.", "The remaining notes are on the crystal's structure and ground state.", "In a crystal of molecules, the gap in r²SCAN+rVV10 was typically 35 to 45% narrower than by G₀W₀ in our tests."], "structure": {"cell": {"a": 6.5, "b": 6.692, "c": 11.423, "beta": 96.3}, "sites": [["C", "2a", 0.0527, 0, 0.0051], ["C", "2a", 0.1136, 0.0103, 0.8926], ["C", "2a", 0.1714, 0.6023, 0.5408], ["C", "2a", 0.1872, 0.0692, 0.0991], ["C", "2a", 0.3065, 0.0877, 0.8726], ["C", "2a", 0.3602, 0.09, 0.7485], ["C", "2a", 0.3796, 0.1482, 0.0826], ["C", "2a", 0.3758, 0.612, 0.3882], ["C", "2a", 0.3999, 0.5992, 0.592], ["C", "2a", 0.4382, 0.1565, 0.9693], ["C", "2a", 0.4333, 0.6143, 0.273], ["H", "2a", 0.0121, 0.9549, 0.8182], ["H", "2a", 0.0968, 0.4395, 0.9798], ["H", "2a", 0.0537, 0.6303, 0.3588], ["H", "2a", 0.0853, 0.7174, 0.5822], ["H", "2a", 0.0969, 0.457, 0.5501], ["H", "2a", 0.3118, 0.6376, 0.202], ["H", "2a", 0.3422, 0.0687, 0.5201], ["H", "2a", 0.4359, 0.4767, 0.6538], ["H", "2a", 0.4455, 0.7406, 0.6351], ["H", "2a", 0.4121, 0.7201, 0.0425], ["H", "2a", 0.4811, 0.204, 0.1568], ["O", "2a", 0.2134, 0.0642, 0.667], ["N", "2a", 0.184, 0.6485, 0.4168], ["N", "2a", 0.5036, 0.5732, 0.486], ["Cl", "2a", 0.11, 0.0573, 0.2396]], "relaxed_in": "r²SCAN+rVV10", "starting_structure": "a measured one from the Crystallography Open Database"}, "values": {"electron_mass_mₑ": 10, "electron_masses_by_direction_mₑ": {"at 9° from [10−1]": 4.7, "along b": 20, "at 22° from [101]": 27}, "electron_density_of_states_mass_mₑ": 12, "effective_density_of_conduction_states_at_300_K_per_cm3": 1e+21, "conduction_bottom_at": "zone-boundary point k = (0.5, 0, 0)", "distance_to_the_next_conduction_band_eV": 0.0, "hole_mass_mₑ": 10, "hole_masses_by_direction_mₑ": {"along b": 4.7, "at 24° from a": 16, "along [101]": "over 50"}, "hole_density_of_states_mass_mₑ": 8.5, "effective_density_of_valence_states_at_300_K_per_cm3": 6.3e+20, "valence_top_at": "near k = (0.46, 0, 0.29)", "distance_to_the_next_valence_band_eV": 0.01}, "ground_state": {"method": "r²SCAN+rVV10", "program": "dft", "energy_above_hull_meV_per_atom": 230, "magnetic_order": "none"}, "notes_on_the_results": {"notes": ["The valence band comes within 0.02 eV of its top at the zone-boundary point k = (0.5, 0, 0) too.", "Holes, whose edge lies at a point near k = (0.46, 0, 0.29): 4.69 mₑ along b, 15.5 at 24° from a and 56 along [101], with a harmonic mean of 10.1. Their band comes within 0.02 eV of that edge at the zone-boundary point k = (0.5, 0, 0), where the gap counts as direct. Their density-of-states mass, with all bands and valleys, is 8.54 mₑ. At the edge's own wavevector, the next band lies 0.12 eV lower. Among the states within 0.1 eV of the edge, that vertical distance falls to about 0.01 eV.", "The remaining notes are on the crystal's structure and ground state.", "Its volume ends 7% smaller than in the measured structure from which it began. The calculation leaves out thermal and zero-point expansion."], "on_the_method": {"known_error": "We have no test on crystals of molecules or on bands as narrow as its electrons' and holes', whose masses depend strongly on the functional, and whose real carriers often hop as small polarons."}}, "run_times": {"this_property": ["r²SCAN+rVV10 single point with band energies, 7 runs (52 atoms, 24 k-points): from 10 s (bands at 1 k-point) to 99 s (bands at 320 k-points) on 16 vCPUs, summing to 5.5 min.", "BoltzTraP2, band interpolation and Boltzmann transport (52 atoms, 4 bands, 623 irreducible k-points): 12 s on 4 vCPUs (Intel Xeon).", "Together these used 88 vCPU-minutes."]}}